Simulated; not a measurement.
{"formula": "TiV5Sb2", "space_group": "P-4m2", "property": "relaxed structure and formation energy", "method": {"name": "r²SCAN", "program": "dft", "known_error": "On compounds other than oxides and halides in our tests, it missed measured formation enthalpies by 0.06 eV per atom and volumes by 1.6% on average. Its competing phases and elements may have used any of our builds. Put on one zero, their energies agreed within 0.13 meV per atom in nine of ten, but about one magnetic run in fifty ended in another state."}, "notes": ["A learned potential took the relaxation's first steps, and DFT finished it. No distortion of lower symmetry was looked for, except any that an order of spins or orbitals brings, so the crystal may be unstable against one.", "The values with spin–orbit coupling rest on a further run, with no atom moved. All the others leave it out.", "The hull is built from a list of measured and predicted phases of these elements, in the same method. Most of those were relaxed by a learned potential and then loosely by DFT, which in a few left the potential's cell as it was.", "In our tests the cohesive energies of 22 transition metals missed by 0.4 eV per atom on average, and a compound carries its elements' errors in proportion.", "The states at the Fermi level are averaged over about 0.1 eV.", "A label such as V1 counts that element's sites, in the structure's order.", "The formation energy is relative to ω-Ti (lower in r²SCAN than its usual form), bcc V and rhombohedral Sb.", "Our list of phases has no other structure of this formula, so none was compared."], "values": {"formation_energy_eV_per_atom": -0.282, "energy_above_hull_meV_per_atom": 30, "cohesive_energy_eV_per_atom": 4.42, "band_gap_eV": 0.0, "states_at_fermi_level_per_eV_per_atom": 0.88, "unenhanced_sommerfeld_coefficient_mJ_per_K2_per_mol_of_atoms": 2.07, "density_g_per_cm3": 7.45, "volume_Å3_per_atom": 15.2, "magnetic_order": "none", "formation_energy_with_spin_orbit_eV_per_atom": -0.28, "band_gap_with_spin_orbit_eV": 0.0, "states_at_fermi_level_with_spin_orbit_per_eV_per_atom": 0.88, "dimensions_of_bonding": 3, "is_polar": false, "nearest_neighbours_Å": {"Ti–V": 2.48, "V–V": 2.48, "V–Sb": 2.76}, "neighbours": {"Ti": "10 V (2 at 2.48 and 8 at 3.04 Å, the nearest two 180° apart) and 4 Sb at 2.77 Å", "V1": "2 Ti at 2.48 Å (180° apart), 4 Sb at 2.77 Å and 8 V at 3.03 Å", "V2": "8 V (2 at 2.48, 4 at 3.03 and 2 at 3.04 Å), 4 Sb (1 at 2.76, 2 at 2.77 and 1 at 2.78 Å) and 2 Ti at 3.04 Å", "Sb": "10 V (2 at 2.76, 6 at 2.77 and 2 at 2.78 Å) and 2 Ti at 2.77 Å [icosahedron]"}, "lowest_mixture_of_other_formulas": [{"formula": "V3Sb", "space_group": "Pm-3n", "share_of_atoms": 0.75, "formation_energy_eV_per_atom": -0.278, "structure_is_from": "the Materials Project"}, {"formula": "Ti2Sb", "space_group": "Cmce", "share_of_atoms": 0.188, "formation_energy_eV_per_atom": -0.551, "structure_is_from": "our own calculations"}, {"formula": "V", "share_of_atoms": 0.062}], "energy_above_that_mixture_meV_per_atom": 30}, "structure": {"cell": {"a": 4.957, "c": 4.95}, "sites": [["Ti", "1a", 0, 0, 0], ["V", "1d", 0, 0, 0.5], ["V", "4k", 0.2498, 0.5, 0.251], ["Sb", "2g", 0, 0.5, 0.7486]], "relaxed_in": "r²SCAN", "before_relaxation": {"source": "a calculated one from the Open Quantum Materials Database", "space_group": "P-4m2", "cell": {"a": 4.963, "c": 4.953}, "sites": [["Ti", "1a", 0, 0, 0], ["V", "1d", 0, 0, 0.5], ["V", "4k", 0.2498, 0.5, 0.2508], ["Sb", "2g", 0, 0.5, 0.7481]]}}, "notes_on_the_results": {"notes": ["The relaxed crystal is itself among the listed phases, one from OQMD.", "No lower state came from starting with parallel or opposed spins."]}, "run_times": {"relaxation_and_ground_state": ["The learned potential PET-OMat, first guess at the structure, which DFT may not use (8 atoms): 11 s on 4 vCPUs (AMD EPYC).", "r²SCAN single point, 14 runs: from 5 s (8 atoms, 250 k-points, light settings) to 64 s (8 atoms, 250 k-points, spin-polarised, light settings) on 4 vCPUs, summing to 5.5 min.", "r²SCAN single point, 3 runs (16 atoms, spin-polarised, light settings): from 10 s (5×5×5 k-mesh) to 22 s (128 k-points) on 16 vCPUs (Intel Xeon), summing to 50 s.", "r²SCAN relaxation (8 atoms, 320 k-points, 5 steps): 12 s on 4 vCPUs (AMD EPYC).", "r²SCAN single point with band energies (8 atoms, 360 k-points, bands at 186 k-points): 31 s on 4 vCPUs (Intel Xeon).", "r²SCAN single point with density of states (8 atoms, 128 k-points, 1,024-point k-mesh for the density of states): 9 s on 4 vCPUs (AMD EPYC).", "r²SCAN+SOC single point with density of states (8 atoms, 128 k-points, 1,024-point k-mesh for the density of states): 15 s on 16 vCPUs (Intel Xeon).", "Together these used 44 vCPU-minutes."]}}